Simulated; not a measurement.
{"formula": "Pr2Mn2O3Se2", "space_group": "I4/mmm", "property": "lattice thermal conductivity", "of": {"temperature_K": 600}, "method": {"name": "the phonons' Boltzmann equation with three-phonon, four-phonon and isotope scattering but none by spins, and wave-like tunnelling between branches, on forces from r²SCAN", "program": "Our DFT code, phono3py 4.13 and FourPhonon 1.3, with our own scripts for the force constants", "known_error": "In our tests near 300 K, some in PBEsol, crystals that were too anharmonic for this method or had imaginary modes came out at 0.3 to 4 times the measured value."}, "notes": ["The crystal is taken as perfectly ordered, and any mixing of its elements on one kind of site, as in a solid solution, would usually lower the conductivity, and greatly if their masses differ widely.", "The forces are those of the antiferromagnetic state that was calculated, at 0 K. Heat that the spins carry is left out, and so is their scattering of phonons. That scattering would lower the lattice's part, above all where the spins are disordered. In our test at 300 K, MnF₂, MnO and MnTe, and NiO and Fe₂O₃ with a U, came out at 0.7 to 1.4 times their measured conductivities, but Cr₂O₃ at 3.4 times.", "An element's sites are numbered in the order in which the structure lists them.", "Wavevectors q are in the reciprocal axes of the conventional cell.", "Our tests of these vibrations against measurement had no crystal with a partly filled 4f shell in the core.", "The remaining notes are on the crystal's structure and ground state.", "Pr is calculated as trivalent, with its 4f electrons held in the core, so their moment and levels are left out. Its PAW file is pslibrary's, regenerated with an added f projector that was set by agreement with VASP.", "Pr's filled 4f level can really lie above the anions' bands, and narrow the gap greatly.", "r²SCAN can choose the wrong magnetic order, or give one to a crystal that really has none."], "caution": "Some of these results are doubtful; see the notes after them.", "structure": {"cell": {"a": 4.085, "c": 19.135}, "sites": [["Pr", "4e", 0, 0, 0.1874], ["Mn", "4c", 0, 0.5, 0], ["O", "2a", 0, 0, 0], ["O", "4d", 0, 0.5, 0.25], ["Se", "4e", 0, 0, 0.4001]], "relaxed_in": "r²SCAN", "starting_structure": "a calculated one from the Materials Project"}, "values": {"conductivity_W_per_m_K": null}, "ground_state": {"method": "r²SCAN", "program": "our DFT code", "energy_above_hull_meV_per_atom": 0, "magnetic_order_without_4f_moments": "antiferromagnetic"}, "notes_on_the_results": {"notes": ["The conductivity isn't settled, since at 600 K the calculated widths of its phonons are on average 19.2% of their frequencies, counting none as over 100%, and we trust this perturbation theory only up to 8%. Without four-phonon scattering, whose calculated rates are unsure once they are so high, the mean width would be 10.2%. The fitted force constants give no imaginary phonon.", "The solution itself came to 1.20 W/(m K), as a mean over directions. That and the figures below may be far off, and count as no values. In our tests, crystals that were too anharmonic mostly came out at 0.4 to 0.9 times their measured conductivities, but CuI at 4 times. The force constants were fitted to the forces in 86 randomly displaced supercells, with Born charges found by perturbation theory in our DFT code with PBEsol+U, on the crystal as relaxed in that, with a U of 3.9 eV on Mn.", "By direction, the solution came to 1.58 W/(m K) in the plane of a and b, and 0.43 along c.", "The heat capacity is 2.26 MJ/(m³ K). In displacements as large as classical thermal motion's, the cubic forces are 25% of the harmonic ones. The strongest bonds set that figure, which says little of a loosely held atom. Over all the modes, most of which carry little heat, the phonons' widths are on average 19.2% of their frequencies, and would be 10.2% without four-phonon scattering. Four-phonon collisions make 25% of the scattering of those that carry the heat.", "Half of the heat is carried by phonons below 156 cm⁻¹, and nine tenths below 418, in a spectrum that reaches 543. Half is carried by free paths of over 1.6 nm, in modes that hold 5.5% of the heat capacity. Half is carried by phonons that are faster than 2.8 km/s, and half by those that live longer than 0.48 ps. These medians follow whichever modes still carry the heat, so more scattering can raise them. Those figures are of the mean over directions. In the worst one, half of the heat is carried by modes that hold 0.21% of the heat capacity, and the carriers' velocities have a median component that way of 1.4 km/s, and their lifetimes a median of 2.4 ps. In the best, those are 2.9%, 2.2 km/s and 0.47 ps.", "By frequency, in steps of 50 cm⁻¹ from zero, the shares of the heat are 27, 16, 7, 5, 3, 1, 6, 19 and 11%, with 5% above 450. By branch, counted from the lowest at each wavevector, the first 6 carry 7, 19, 5, 3, 4 and 4%, and the other 21 together 58%.", "These are the 8 modes with the largest shares of the heat on this mesh of 1,014 wavevectors, each with its number of equivalent wavevectors, its frequency, speed and lifetime, and their joint share: branch 2 at q = (1/13, 0, 0), ×4, 20 cm⁻¹, 3.1 km/s, 38 ps, 8.2%; branch 2 at q = (1/13, 0, 1/3), ×8, 24 cm⁻¹, 2.9 km/s, 8.4 ps, 2.6%; branch 2 at q = (2/13, 0, 0), ×4, 39 cm⁻¹, 2.9 km/s, 11 ps, 1.4%; branch 2 at q = (1/13, 1/13, 0), ×4, 26 cm⁻¹, 2.8 km/s, 5.9 ps, 0.9%; branch 1 at q = (1/13, 0, 1/3), ×8, 21 cm⁻¹, 2.3 km/s, 4.2 ps, 0.8%; branch 2 at q = (2/13, 0, 1/3), ×8, 41 cm⁻¹, 2.9 km/s, 3.4 ps, 0.8%; branch 2 at q = (2/13, 1/13, 0), ×8, 41 cm⁻¹, 2.8 km/s, 3.5 ps, 0.8%; branch 2 at q = (1/13, 1/13, 1/3), ×8, 29 cm⁻¹, 2.7 km/s, 3.2 ps, 0.7%. The modes nearest Γ also stand for the longer waves that the mesh misses, so their shares, and those of the lowest frequencies, depend on the mesh. The four-phonon rates are sampled at random, so the lifetime and share of a mode that is scattered mostly that way can be far off.", "It would be 44% higher without four-phonon scattering, the same with one isotope of each element, and 2% lower by relaxation times, which treat every collision as resisting the flow. Tunnelling between modes gives 26% of it, or 0.31 W/(m K), which is left out of the shares of the heat above. Our own correction for the longest sound waves, which phono3py's mesh samples poorly, gives 5% of the conductivity. In grains of 100 nm, whose walls scatter every phonon, it is 1.12 W/(m K), or 93% as much. That includes 0.31 W/(m K) of tunnelling, which was calculated again with the walls' scattering added to the modes' widths. Of the heat in those grains, tunnelling aside, half is carried below 189 cm⁻¹ and nine tenths below 423, and the lowest three branches carry 25%. With tunnelling, the conductivity within such a grain is 1.48 W/(m K) along a, 1.48 along b and 0.41 along c. Tunnelling isn't calculated again for the mean values without four-phonon scattering and with one isotope of each element, but is held at 0.31 W/(m K).", "By the fitted force constants, the lowest optical mode at Γ is 57 cm⁻¹, moving the atoms mostly along c, with 100% of its kinetic energy on Mn; and the lowest mode of the waves that double the cell, at q = (1/2, 0, 1/2), is 31 cm⁻¹, with 35% of its kinetic energy on Mn, 29% on Se, 25% on O (24% on O1) and 10% on Pr. Under 40 cm⁻¹ the fit can be off by tens of cm⁻¹, and can hide a weak instability. A mode can be low because its atoms are heavy, so these shares needn't show which atom is held most loosely.", "At 600 K its phonons are strongly damped. Heat then also shifts their frequencies, which is left out, and can change the value by a third or more. The 4f levels of Pr, which scatter phonons and hold heat in a real crystal, are left out.", "A separate calculation of its harmonic spectrum, by frozen waves, found no imaginary mode at its own wavevectors.", "The remaining notes are on the crystal's structure and ground state.", "Without a U, the gap in r²SCAN of a compound with moments on an open d shell can be several times too narrow."]}, "run_times": {"this_property": ["Drawing of randomly displaced supercells: 1 s on 4 vCPUs (AMD EPYC).", "Our DFT code, r²SCAN single point, 90 runs (spin-polarised): from 11 s (27 atoms, 12 k-points) to 59 s (45 atoms, 3×3×3 k-mesh) on 16 vCPUs (AMD EPYC), summing to 30 min.", "Our DFT code, PBEsol+U single point, 2 runs (9 atoms, spin-polarised): 5 s (64 k-points) and 22 s (243 k-points) on 4 vCPUs (AMD EPYC).", "Our DFT code, PBEsol+U relaxation (9 atoms, 64 k-points, spin-polarised, 6 steps): 39 s on 4 vCPUs (AMD EPYC).", "Our DFT code, PBEsol+U single point with band energies (9 atoms, 243 k-points, bands at 94 k-points, spin-polarised): 9 s on 16 vCPUs (AMD EPYC).", "Our DFT code, PBEsol+U single point with band energies, 2 runs (9 atoms, 243 k-points, spin-polarised): 28 s (bands at 34 k-points) and 29 s (bands at 30 k-points) on 4 vCPUs (AMD EPYC).", "Our DFT code, PBEsol+U DFPT permittivity and Born charges with their ground state (9 atoms, 100 k-points, 240-point k-mesh for the field's response in a reduced basis, 400-point k-mesh for the sum of the electric susceptibility, spin-polarised): 4.2 min on 16 vCPUs (AMD EPYC).", "phono3py and FourPhonon, phonon Boltzmann transport with three-phonon scattering and randomly sampled four-phonon processes, after a fit of force constants to given forces (9 atoms, 1,014 three-phonon q-points): 4.4 min on 16 vCPUs (AMD EPYC).", "Together these used 11 vCPU-hours."]}}